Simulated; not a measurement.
{"formula": "CsAg3S2", "space_group": "C2/m", "property": "electric field gradients and quadrupole couplings", "method": {"name": "r²SCAN", "program": "dft", "known_error": "In our tests on 74 crystals, 83 quadrupole couplings of various elements lay typically 10% from the measured ones, and within 25% four times in five, though small ones can be far off."}, "notes": ["The gradients are for atoms at rest. Vzz is the tensor's principal value of largest size. A coupling is the size of eQVzz/h, for the isotope's tabulated quadrupole moment Q (Stone, IAEA, INDC(NDS)-0833, 2021). A site's number counts its element's sites in the structure's order.", "The remaining notes are on the crystal's structure and ground state.", "A real form can lie above another if it is made at high pressure or temperature. DFT can also misrank two forms, as r²SCAN puts rutile above anatase, and hcp Co above bcc.", "r²SCAN puts Cu's and Ag's filled d levels too high, so such a compound's gap is typically 0.6 to 1.1 eV too narrow, and can close."], "caution": "Some of these results are doubtful; see the notes after them.", "structure": {"cell": {"a": 16.147, "b": 4.325, "c": 9.118, "beta": 112.88}, "sites": [["Cs", "4i", 0.1343, 0, 0.0414], ["Ag", "4i", 0.0601, 0, 0.4056], ["Ag", "4i", 0.3104, 0, 0.5824], ["Ag", "4i", 0.4053, 0, 0.3561], ["S", "4i", 0.1918, 0, 0.689], ["S", "4i", 0.4769, 0, 0.7631]], "relaxed_in": "r²SCAN", "starting_structure": "a measured one from the Crystallography Open Database"}, "values": {"sites": {"Cs": {"Vzz_1e21_V_per_m2": -6.31, "asymmetry": 0.09, "isotope": "133Cs", "quadrupole_coupling_size_MHz": 0.523, "highest_NQR_line_MHz": 0.112}, "Ag1": {"Vzz_1e21_V_per_m2": 13.5, "asymmetry": 0.24}, "Ag2": {"Vzz_1e21_V_per_m2": -12.5, "asymmetry": 0.48}, "Ag3": {"Vzz_1e21_V_per_m2": 12.3, "asymmetry": 0.17}, "S1": {"Vzz_1e21_V_per_m2": 1.65, "asymmetry": 0.91, "Vzz_axis": "at 15° to its shortest bond (to Ag)", "isotope": "33S", "quadrupole_coupling_size_MHz": 2.77, "highest_NQR_line_MHz": 1.57}, "S2": {"Vzz_1e21_V_per_m2": -1.79, "asymmetry": 0.44, "Vzz_axis": "along b", "isotope": "33S", "quadrupole_coupling_size_MHz": 3.01, "highest_NQR_line_MHz": 1.55}}}, "ground_state": {"method": "r²SCAN", "program": "dft", "energy_above_hull_meV_per_atom": 21, "magnetic_order": "none"}, "notes_on_the_results": {"notes": ["By Löwdin's projections, S1's p orbital along the axis of Vzz holds 1.61 electrons, and the two across it 1.64 each on average; S2's p orbital along the axis of Vzz holds 1.65 electrons, and the two across it 1.61 each on average. These counts move charge from anions to cations, so they compare only between sites with like neighbours, and to about 0.03 electron. In our tests an imbalance of under 0.2 electron followed the gradient poorly.", "Where the asymmetry is near 1, Vzz's sign and axis say little.", "The remaining notes are on the crystal's structure and ground state.", "The crystal lies 21 meV per atom above another structure of this formula, one built by analogy with a form of CsAu₃S₂, in space group P-3m1."]}, "run_times": {"this_property": ["r²SCAN single point with electric field gradients (12 atoms, 144 k-points): 37 s on 4 vCPUs (AMD EPYC).", "r²SCAN single point (12 atoms, 144 k-points): 59 s on 4 vCPUs (AMD EPYC).", "Together these used 6.4 vCPU-minutes."]}}